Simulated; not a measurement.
{"formula": "Mg8In", "space_group": "I4/mmm", "property": "electric field gradients and quadrupole couplings", "method": {"name": "r²SCAN", "program": "dft", "known_error": "In our tests on 74 crystals, 83 quadrupole couplings of various elements lay typically 10% from the measured ones, and within 25% four times in five, though small ones can be far off."}, "notes": ["The gradients are for atoms at rest. Vzz is the tensor's principal value of largest size. A coupling is the size of eQVzz/h, for the isotope's tabulated quadrupole moment Q (Stone, IAEA, INDC(NDS)-0833, 2021). A site's number counts its element's sites in the structure's order.", "Spin–orbit coupling is left out, which can move the gradients at and beside In. In our tests it moved some heavy elements' by next to nothing, and Bi's in Bi₂Se₃ by over half."], "caution": "Some of these results are doubtful; see the notes after them.", "values": {"sites": {"Mg1": {"Vzz_1e21_V_per_m2": 0.04, "asymmetry": 0.63, "isotope": "25Mg", "quadrupole_coupling_size_MHz": 0.204, "highest_NQR_line_MHz": 0.057}, "Mg2": {"Vzz_1e21_V_per_m2": 0.13, "asymmetry": 0.81, "isotope": "25Mg", "quadrupole_coupling_size_MHz": 0.649, "highest_NQR_line_MHz": 0.177}, "In": {"Vzz_1e21_V_per_m2": -2.4, "asymmetry": 0.0, "Vzz_axis": "along c", "isotope": "115In", "quadrupole_coupling_size_MHz": 44.8, "highest_NQR_line_MHz": 7.46}}}, "structure": {"cell": {"a": 9.488, "c": 4.496}, "sites": [["Mg", "8h", 0.3346, 0.3346, 0], ["Mg", "8i", 0.3318, 0, 0], ["In", "2a", 0, 0, 0]], "relaxed_in": "r²SCAN", "starting_structure": "a calculated one from the Alexandria database"}, "ground_state": {"method": "r²SCAN", "program": "dft", "energy_above_hull_meV_per_atom": 10, "magnetic_order": "none"}, "notes_on_the_results": {"notes": ["By Löwdin's projections, In's p orbital along the axis of Vzz holds 1.29 electrons, and the two across it 1.27 each on average. These counts move charge from anions to cations, so they compare only between sites with like neighbours, and to about 0.03 electron. In our tests an imbalance of under 0.2 electron followed the gradient poorly.", "At Mg1 and Mg2, a coarser mesh of k-points may change the gradient by up to a quarter, or by 0.04 × 10²¹ V/m² where it is small.", "Where the asymmetry is near 1, Vzz's sign and axis say little."]}, "run_times": {"this_property": ["r²SCAN single point with electric field gradients (9 atoms, 2,187 k-points): 12 s on 16 vCPUs (AMD EPYC).", "r²SCAN single point with electric field gradients (9 atoms, 1,029 k-points): 21 s on 4 vCPUs (AMD EPYC).", "r²SCAN single point (9 atoms, 648 k-points): 22 s on 4 vCPUs (AMD EPYC).", "Together these used 6.1 vCPU-minutes."]}}